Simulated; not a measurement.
{"formula": "CaGa2O4", "space_group": "Pna2_1", "property": "relaxed structure and ground state", "method": {"name": "B3LYP", "program": "dft", "in_general": "The crystal is relaxed with density functional theory in a plane-wave PAW code, using B3LYP, a hybrid functional that was fitted to molecules, with a fifth of exact exchange, with spin. DFT starts from a learned potential's guess (PET-MAD or PET-OMat) where that lies near the starting structure, and from the starting structure too where the guess goes far. A few collinear magnetic orders are tried wherever a moment survives, and the relaxation keeps the starting symmetry unless such an order lowers it. All this is at 0 K, for perfectly ordered crystals, without zero-point energy, spin–orbit coupling, a Hubbard U or long-range dispersion forces. Here r²SCAN relaxes each crystal first and searches its magnetic orders. B3LYP then relaxes it again on a coarser k-mesh, and its energy is corrected to the usual mesh by the change that r²SCAN shows between the two. In HSE06, where we tested it, that leaves an error of about 2 meV per atom in an insulator, and up to 20 in a metal. Where both functionals give a crystal no moments and a gap of over 0.15 eV, and r²SCAN shows that the coarser mesh displaces its structure, that is corrected in the same way."}, "values": {"volume_Å3_per_atom": 13.53, "density_g_per_cm3": 4.27, "formation_energy_eV_per_atom": -2.447, "band_gap_eV": 5.04, "least_direct_gap_eV": 5.04, "magnetic_order": "none"}, "structure": {"cell": {"a": 10.41, "b": 7.856, "c": 9.267}, "sites": [["Ca", "4a", 0.1115, 0.0104, 0], ["Ca", "4a", 0.1828, 0.5001, 0.046], ["Ga", "4a", 0.0965, 0.6826, 0.668], ["Ga", "4a", 0.1123, 0.285, 0.6679], ["Ga", "4a", 0.1331, 0.6933, 0.3414], ["Ga", "4a", 0.1497, 0.243, 0.3414], ["O", "4a", 0.0297, 0.4783, 0.6068], ["O", "4a", 0.0368, 0.2352, 0.8439], ["O", "4a", 0.0443, 0.1779, 0.1917], ["O", "4a", 0.0879, 0.1401, 0.51], ["O", "4a", 0.1861, 0.6509, 0.8359], ["O", "4a", 0.1976, 0.4713, 0.3198], ["O", "4a", 0.2062, 0.7487, 0.519], ["O", "4a", 0.2083, 0.7896, 0.1751]], "relaxed_in": "B3LYP", "starting_structure": "a measured one from the Crystallography Open Database", "before_relaxation": {"space_group": "Pna2_1", "cell": {"a": 10.189, "b": 7.725, "c": 9.032}, "sites": [["Ca", "4a", 0.114, 0.0009, 0], ["Ca", "4a", 0.1777, 0.4919, 0.0477], ["Ga", "4a", 0.094, 0.6867, 0.671], ["Ga", "4a", 0.1174, 0.2848, 0.6718], ["Ga", "4a", 0.1286, 0.6914, 0.3439], ["Ga", "4a", 0.1521, 0.2415, 0.3446], ["O", "4a", 0.031, 0.482, 0.6108], ["O", "4a", 0.045, 0.238, 0.8538], ["O", "4a", 0.048, 0.169, 0.1938], ["O", "4a", 0.094, 0.131, 0.5188], ["O", "4a", 0.179, 0.668, 0.8458], ["O", "4a", 0.196, 0.473, 0.3218], ["O", "4a", 0.202, 0.76, 0.5228], ["O", "4a", 0.203, 0.791, 0.1788]]}}, "measured": ["Measured at an unlisted temperature: a = 10.189 Å, b = 7.725 Å and c = 9.032 Å (Zeitschrift für anorganische und allgemeine Chemie, 1973; COD 2002270). The relaxed volume is 6.6% larger. In the measured cell, the relaxed fractional coordinates put every atom within 0.16 Å of its measured place."], "notes_on_the_results": {"notes": ["Relaxed CaGa₂O₄: space group Pna2_1, 56 atoms in the primitive cell, 13.53 Å³ per atom, 4.27 g/cm³", "Neighbours: Ca1 has 6 O at 2.32 to 2.67 Å [1 more O at 3.30 Å]. Ca2 has 8 O (6 at 2.28 to 2.65 and 2 at 3.19 to 3.21 Å) and 3 Ga (1 at 3.17, 1 at 3.21 and 1 at 3.29 Å). Ga1, Ga2 and Ga4 have 4 O at 1.83 to 1.87 Å [GaO₄, with angles of 97 to 126°]. Ga3 has 4 O (2 at 1.86, 1 at 1.88 and 1 at 1.89 Å) [GaO₄ tetrahedron, angles 98 to 129°]. O1, O3 and O5 have 2 Ga at 1.83 to 1.86 Å (113 to 117° apart) and 1 Ca at 2.28 to 2.32 Å. O2 has 2 Ga at 1.85 and 1.86 Å (109° apart) and 2 Ca at 2.41 and 3.19 Å. O4 and O8 have 2 Ga at 1.87 to 1.89 Å (110 to 116° apart) and 2 Ca at 2.39 to 2.65 Å. O6 has 2 Ga at 1.87 and 1.88 Å (141° apart) and 2 Ca at 2.55 and 2.61 Å. O7 has 2 Ga at 1.86 and 1.87 Å (110° apart) and 2 Ca at 2.30 and 2.67 Å. The shortest Ga–Ga distance is 3.02 Å and Ca–Ca 3.94 Å.", "Formation energy: −2.447 eV per atom, from fcc Ca (space group Fm-3m), α-Ga (space group Cmce) and O₂ molecules.", "Magnetism: no moments.", "r²SCAN had relaxed the crystal to 13.02 Å³ per atom.", "Band gap (B3LYP): 5.04 eV, direct, at Γ. On this structure r²SCAN's gap is 3.63 eV, and direct."]}, "run_times": {"this_calculation": ["The learned potential PET-MAD, first guess at the structure, which DFT may not use (56 atoms): 25 s on 4 vCPUs (AMD EPYC).", "r²SCAN single point, 3 runs (56 atoms): from 18 s (4 k-points) to 93 s (3×3×3 k-mesh, spin-polarised) on 4 vCPUs (AMD EPYC), summing to 3.1 min.", "r²SCAN single point (56 atoms, 54 k-points): 68 s on 16 vCPUs (Intel Xeon).", "r²SCAN relaxation (56 atoms, 3×3×3 k-mesh, 5 steps): 4 s on one H100 GPU.", "B3LYP relaxation (56 atoms, 4 k-points, 5 steps): 56 s on 16 vCPUs (AMD EPYC).", "r²SCAN single point with band energies, 2 runs (56 atoms, 3×3×3 k-mesh): 28 s (bands at 4 k-points) and 65 s (bands at 47 k-points) on 16 vCPUs (AMD EPYC).", "B3LYP single point (56 atoms, 8 k-points): 29 s on 32 vCPUs (AMD EPYC).", "Together these used 87 vCPU-minutes and 4 s of an H100."]}}